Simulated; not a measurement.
{"series": "Loss of H from SnHₙEt₄₋ₙ as a radical, in the gas", "what_changes": "the number of H ligands, n", "about": "These values are gathered from the members' own records, and the series may have further members that aren't given here. A pair of members is compared in the methods that have both. The methods disagree on it if two put it in opposite orders, each by more than any stated margin, and it's otherwise too close to tell if one is within that margin. Signs are counted likewise. A percentage is null where the mean size is within the margin. Agreement between methods doesn't show that they're right.", "quantities": [{"quantity": "the reaction's enthalpy at 298 K, in kJ/mol", "methods_and_checks": ["Single points, in Gaussian bases, on PBE0-D3(BJ) structures, with shared vibrational and spin–orbit terms. CCSD(T) is in a triple-zeta basis, with MP2's correction to quadruple zeta. A member may never have been made. The check that follows covers only the members that are marked as within it. On 36 measured main-group bond enthalpies (nearly all to H, halogens or alkyls, and none of them to Ga or In), ωB97M-V is off by a mean of 10 kJ/mol (3.1%), and passes the marks that were set beforehand."], "members": [{"member": "SnHEt3", "note": "It's within the check.", "ωB97M-V": 316.8, "PBE0-D3(BJ)": 304.4, "r²SCAN-D4": 302.7, "ωB97M(2)": 318.4, "CCSD(T)": 318.5}, {"member": "SnH2Et2", "note": "It's within the check.", "ωB97M-V": 317.7, "PBE0-D3(BJ)": 305.5, "r²SCAN-D4": 304.9, "ωB97M(2)": 319.6, "CCSD(T)": 319.8}, {"member": "SnH3Et", "note": "It's within the check.", "ωB97M-V": 317.2, "PBE0-D3(BJ)": 305.7, "r²SCAN-D4": 305.8, "ωB97M(2)": 319.6, "CCSD(T)": 319.7}], "agreement": {"margin": 4.0, "all methods": {"on_each_member's_sign": {"agree": 3, "disagree": 0}, "on_each_pair's_order": {"agree": 0, "disagree": 0, "too_close_to_tell": 3}}, "PBE0-D3(BJ) against ωB97M-V": {"on_each_member's_sign": {"agree": 3, "disagree": 0}, "on_each_pair's_order": {"agree": 0, "disagree": 0, "too_close_to_tell": 3}, "mean_difference": -12.0, "mean_absolute_difference_as_percent_of_the_mean_size": 3.8, "mean_absolute_difference_in_changes_between_members_as_percent_of_their_mean_size": null}, "r²SCAN-D4 against ωB97M-V": {"on_each_member's_sign": {"agree": 3, "disagree": 0}, "on_each_pair's_order": {"agree": 0, "disagree": 0, "too_close_to_tell": 3}, "mean_difference": -12.8, "mean_absolute_difference_as_percent_of_the_mean_size": 4.0, "mean_absolute_difference_in_changes_between_members_as_percent_of_their_mean_size": null}, "ωB97M(2) against ωB97M-V": {"on_each_member's_sign": {"agree": 3, "disagree": 0}, "on_each_pair's_order": {"agree": 0, "disagree": 0, "too_close_to_tell": 3}, "mean_difference": 1.97, "mean_absolute_difference_as_percent_of_the_mean_size": 0.6, "mean_absolute_difference_in_changes_between_members_as_percent_of_their_mean_size": null}, "CCSD(T) against ωB97M-V": {"on_each_member's_sign": {"agree": 3, "disagree": 0}, "on_each_pair's_order": {"agree": 0, "disagree": 0, "too_close_to_tell": 3}, "mean_difference": 2.1, "mean_absolute_difference_as_percent_of_the_mean_size": 0.7, "mean_absolute_difference_in_changes_between_members_as_percent_of_their_mean_size": null}}}, {"quantity": "the length of the bond that breaks, in Å", "methods_and_checks": ["Relaxed in PBE0-D3(BJ), in the DFT code. On 33 measured gas-phase bond lengths, PBE0-D3(BJ) is off by a mean of 0.009 Å (0.5%), and passes the marks that were set beforehand."], "members": [{"member": "SnHEt3", "PBE0-D3(BJ)": 1.725}, {"member": "SnH2Et2", "PBE0-D3(BJ)": 1.719}, {"member": "SnH3Et", "PBE0-D3(BJ)": 1.713}]}]}